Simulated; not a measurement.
{"formula": "Rb3BiCl6", "space_group": "P2_1/c", "property": "refractive index and optical absorption", "method": {"name": "r²SCAN+rVV10 by independent particles, moved to HSE06's gap, without excitons, local fields, phonons or spin–orbit coupling", "program": "dft", "known_error": "In our tests on 54 crystals with direct gaps over 1.2 eV, it missed the refractive index measured below the gap by 3% on average, while Abbe numbers were about a quarter too high, and absorption near the edge was often only half the measured."}, "notes": ["The onsets share the error of HSE06's gap. In our tests on 56 compounds of Tl, Pb or Bi, HSE06 without spin–orbit coupling missed the measured gap by 0.5 eV on average, and was usually too wide.", "Coordinates of k are in the reciprocal axes of the conventional cell.", "The remaining notes are on the crystal's structure and ground state.", "Without spin–orbit coupling, the gap in r²SCAN+rVV10 of a compound of Pb, Bi or Po can be far wider than the real one, as it is in PbTe and Bi₂Te₃.", "With spin–orbit coupling a gap in r²SCAN+rVV10 is usually too narrow, so it needn't be nearer the real one than the gap without."], "caution": "Some of these results are doubtful; see the notes after them.", "values": {"refractive_index_at_long_wavelengths": 1.74, "electronic_permittivity": 3.02, "refractive_index_at_589_nm": 1.78, "refractive_index_at_589_nm_by_polarisation": {"at 3° from c": 1.77, "nearly perpendicular to the bc plane": 1.78, "along b": 1.78}, "birefringence_at_long_wavelengths": 0.009, "birefringence_at_589_nm": 0.011, "abbe_number": 25, "onset_of_direct_absorption_at_1_per_μm_eV": 5.15, "onset_above_band_gap_eV": 0.04, "onset_of_direct_absorption_at_10_per_μm_eV": 5.23, "direct_absorption_at_589_nm_per_μm": 0, "efficiency_of_an_ideal_solar_cell_0.5_μm_thick_by_direct_absorption_percent": 0.0}, "structure": {"cell": {"a": 7.533, "b": 8.278, "c": 12.914, "beta": 122.96}, "sites": [["Rb", "2a", 0, 0, 0], ["Rb", "4e", 0.2103, 0.0832, 0.7446], ["Bi", "2d", 0.5, 0, 0.5], ["Cl", "4e", 0.1526, 0.1703, 0.4479], ["Cl", "4e", 0.2668, 0.7225, 0.4254], ["Cl", "4e", 0.403, 0.058, 0.2684]], "relaxed_in": "r²SCAN+rVV10", "starting_structure": "a calculated one from the Open Quantum Materials Database"}, "ground_state": {"method": "r²SCAN+rVV10", "program": "dft", "energy_above_hull_meV_per_atom": 20, "magnetic_order": "none"}, "notes_on_the_results": {"notes": ["Every transition is moved up by 0.55 eV, which makes the least direct gap 5.15 eV, as in HSE06. The band gap in HSE06 is 5.11 eV, and without phonons nothing is absorbed between the two.", "The transition across r²SCAN+rVV10's least direct gap, at the zone-boundary point k = (0.5, 0, 0), is allowed: its Kane energy 2|p|²/m is 1.50 eV, as a mean over polarisations. That is summed over the 2 transitions within about 0.03 eV of the lowest. Another strong transition lies only 0.06 eV higher, and isn't counted.", "The polarisations' onsets lie close together: their spread, from where one reaches 1 per μm to where all do, is 0.06 eV.", "Up to 12 eV, the mean ε₂, smoothed by 0.1 eV, has peaks of 6.3 at 5.5 eV, 8.8 at 6.8 eV and 2.9 at 9.5 eV.", "Spin–orbit coupling, which is left out, narrows the least direct gap by 1.18 eV, and may move the onsets by as much.", "The remaining notes are on the crystal's structure and ground state.", "The crystal lies 20 meV per atom above another structure of this formula, one built by analogy with a form of Rb₃TlCl₆, in space group P2_1/c too but with its atoms arranged differently."]}, "run_times": {"this_property": ["HSE06 single point with band energies (20 atoms, 8 k-points, bands at 5 k-points): 19 s on 16 vCPUs (Intel Xeon).", "r²SCAN+rVV10 single point with independent-particle optics (20 atoms, 24 k-points, 12-point k-mesh for the optics, 200 bands, k·p interpolation between the k-points): 79 s on 4 vCPUs (Intel Xeon).", "r²SCAN+rVV10 single point with independent-particle optics (20 atoms, 24 k-points, 1 k-point for the optics, 62 empty bands): 13 s on 16 vCPUs (AMD EPYC).", "Together these used 14 vCPU-minutes."]}}